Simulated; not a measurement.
{"formula": "NdSb2", "space_group": "Cmce", "property": "plasma frequency and Fermi velocity", "method": {"name": "r²SCAN+rVV10", "program": "Our DFT code and BoltzTraP2 26.3.1", "known_error": "In our tests on 28 metals, its plasma frequencies missed the measured ones by 13% in the median and were mostly too high, most of all in the magnets Fe and FeSn, at 1.7 and 2.6 times the measured."}, "notes": ["The sums over the Fermi surface are at 300 K, without spin–orbit coupling. The plasma frequency is Drude's, unscreened. All electrons are taken to have one mean free path λ, which isn't calculated. Correlations that make electrons heavier are left out.", "The remaining notes are on the crystal's structure and ground state.", "Nd is calculated as trivalent, with its 4f electrons held in the core, so their moment and levels are left out. Its PAW file is pslibrary's, regenerated with an added f projector that was set by agreement with VASP.", "The ground state's values with spin–orbit coupling are our DFT code's without it, plus the changes that VASP finds in r²SCAN, since our DFT code can't add it with our PAW files that hold 4f electrons in the core."], "caution": "Some of these results are doubtful; see the notes after them.", "values": {"plasma_frequency_eV": 3.71, "rms_fermi_velocity_1e5_m_per_s": 7.68, "resistivity_times_mean_free_path_1e-16_ohm_m2": 31.9, "lowest_plasma_frequency_eV": 1.01, "highest_plasma_frequency_eV": 5.24, "resistivity_times_mean_free_path_along_best_axis_1e-16_ohm_m2": 17.3, "resistivity_times_mean_free_path_along_worst_axis_1e-16_ohm_m2": 267}, "structure": {"cell": {"a": 6.242, "b": 6.102, "c": 18.434}, "sites": [["Nd", "8f", 0, 0.1391, 0.1108], ["Sb", "8e", 0.25, 0.3736, 0.25], ["Sb", "8f", 0, 0.1344, 0.4379]], "relaxed_in": "r²SCAN+rVV10", "starting_structure": "a calculated one from the Materials Project"}, "ground_state": {"method": "r²SCAN+rVV10", "program": "our DFT code", "energy_above_hull_meV_per_atom": 2, "magnetic_order_without_4f_moments": "none"}, "notes_on_the_results": {"notes": ["The plasma frequency is 5.24 eV along a, 3.59 along b and 1.01 along c, with a root mean square of 3.71. On their own k-mesh, these sums have 0.26 states per eV and atom at the Fermi level.", "The resistivity times λ is 17.3 × 10⁻¹⁶ Ω m² along a, 31.0 along b and 267 along c, with a harmonic mean of 31.9.", "These figures aren't quite converged: between the two densest k-meshes that were used, the lowest, the middle and the highest plasma frequency differ by 0.03, 0.25 and 0.03 eV, and their root mean square by 2%.", "A check of the slopes at some points suggests that the interpolation makes the plasma frequency about 4% too low.", "The remaining notes are on the crystal's structure and ground state.", "An estimate puts this formula's other structure higher. It rests on a stored DFT result in VASP's r²SCAN+rVV10, shifted by a fit to the scale of our DFT code's r²SCAN+rVV10. Only the shift depends on a structure that a learned potential relaxed."]}, "run_times": {"this_property": ["Our DFT code, r²SCAN+rVV10 single point with band energies, 24 runs (12 atoms, 196 k-points): from 13 s (bands at 62 k-points) to 2.1 min (bands at 1,712 k-points) on 16 vCPUs (AMD EPYC), summing to 27 min.", "BoltzTraP2, band interpolation and Boltzmann transport, 5 runs (12 atoms, 8 bands): from 5 s (62 irreducible k-points) to 17 s (1,852 irreducible k-points) on 4 vCPUs (AMD EPYC), summing to 44 s.", "BoltzTraP2, band interpolation and Boltzmann transport, 2 runs (12 atoms, 8 bands): 98 s (5,136 irreducible k-points) and 15 min (14,219 irreducible k-points) on 32 vCPUs (AMD EPYC).", "Together these used 16 vCPU-hours."]}}